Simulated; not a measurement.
{"formula": "Fe5Ni4", "space_group": "I4/mmm", "property": "magnetocrystalline anisotropy and orbital moments", "method": {"name": "r²SCAN with spin–orbit coupling, in the projected form, by second variation, summed by tetrahedra, without the spins' canting", "program": "dft", "known_error": "On 20 ferromagnetic metals in our tests, given their measured structures and orders, it had the measured easy direction for 16 and the anisotropy constant within a factor of two for 10, but another order can reverse its sign. r²SCAN has no unique form for spins that can tilt. On 60 random magnets with small cells, in the DFT code but with smearing, older PAW data and coarser k-meshes, the spin–orbit part in its multicollinear form, which we trust less, differed from the projected form's by a median of 21%, and had the other sign for 6."}, "notes": ["The anisotropy is for 0 K, and includes the dipolar energy. We haven't tested the orbital moments against measurements.", "An element's sites are numbered as they come in the structure.", "The remaining notes are on the crystal's structure and ground state.", "r²SCAN puts the magnetic metals Cr, Fe and Co too low in energy beside many of their compounds, so one that has been made can seem unstable, most of all where that element is among its competing phases.", "r²SCAN can give a metal moments that are too large, or that the real one lacks, and can choose the wrong order."], "values": {"anisotropy_constant_MJ_per_m3": -0.45, "anisotropy_energy_meV_per_magnetic_atom": -0.032, "easy_plane_at_right_angles_to": "c", "direction_is_clear_of_the_k_point_error": true, "field_that_turns_it_out_of_the_plane_T": 0.59, "spin_magnetisation_T": 1.94, "orbital_moments_μB": {"spins along c": {"Fe1": 0.046, "Fe2": 0.052, "Ni": 0.06}, "spins along a": {"Fe1": 0.051, "Fe2": 0.054, "Ni": 0.052}}}, "structure": {"cell": {"a": 7.707, "c": 3.428}, "sites": [["Fe", "2a", 0, 0, 0], ["Fe", "8h", 0.3308, 0.3308, 0], ["Ni", "8i", 0.3374, 0, 0]], "relaxed_in": "r²SCAN", "starting_structure": "a calculated one from the Alexandria database"}, "ground_state": {"method": "r²SCAN", "program": "dft", "energy_above_hull_meV_per_atom": 68, "magnetic_order": "ferromagnetic"}, "notes_on_the_results": {"notes": ["Spin–orbit coupling is added to the collinear state by second variation. In r²SCAN the spin moments within atomic spheres are Fe1 2.89, Fe2 2.94, Ni 0.78 μB. The magnetic atoms are taken to be those of Fe1, Fe2 and Ni.", "The spins lie in the plane at right angles to c. Along c they cost 0.0321 meV per magnetic atom more, so K = −0.45 MJ/m³, to within about 0.13 from the k-points and how they are summed.", "In meV per magnetic atom, the energy along a less that along c is made of −0.0212 from spin–orbit coupling in second variation with smearing, −0.0191 from removing the smearing and +0.0082 from the dipolar fields between the atoms (without a sample's shape). Half the change in each element's spin–orbit energy is Fe −0.0494, Ni +0.0295. That splits what two elements cause together equally between them, and would add up to the first part if second order were exact. The shares leave out what removing the smearing adds, so they are at best a rough guide to which element causes the anisotropy.", "Orbital moments are means over a site's atoms, projected on orthogonalised (Löwdin) atomic orbitals, in second variation, and positive where parallel to the atom's spin.", "As a magnet it has no easy axis, and so no magnetic hardness.", "The dipolar part is summed over the spin density of the run without spin–orbit coupling. It leaves out each atom's field on itself, taking an atom to be all the points that lie nearest to it.", "In its projected form, r²SCAN sees the spin density only along the direction that is being tested, so a tilt of the spins away from that direction has no exchange field. Symmetry lets the spins cant when they lie along some of these directions. The projected form leaves out the energy of that canting, which can exceed the whole anisotropy, and reverse its sign.", "The finest k-mesh has 10,125 points. The directions' energies are summed on it by tetrahedra, which have no smearing but converge more slowly with the k-mesh. The density, the spin and orbital moments and the elements' shares have a Gaussian smearing of 0.1 eV. The PAW data and the cutoff, of 561 eV, are the defaults of the DFT code.", "The remaining notes are on the crystal's structure and ground state.", "Another structure of this formula, one from Alexandria in space group I4/mmm too but with its atoms arranged differently, lies 25 meV per atom below the crystal."]}, "run_times": {"this_property": ["r²SCAN single point (9 atoms, 375 k-points, spin-polarised): 25 s on 4 vCPUs (Intel Xeon).", "NumPy and SciPy, dipolar sum over the spin density: 6 s on 4 vCPUs (Intel Xeon).", "r²SCAN single point with force-theorem magnetic anisotropy, continued from the converged state, 2 runs (9 atoms, 375 k-points, spin-polarised): 4.1 min (3,000-point k-mesh for the non-self-consistent bands) and 8.7 min (10,125-point k-mesh for the non-self-consistent bands) on 4 vCPUs (Intel Xeon).", "Together these used 53 vCPU-minutes."]}}